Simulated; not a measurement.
{"formula": "FeCo6Ni5", "space_group": "Immm", "property": "orbital make-up of the electronic states", "method": {"name": "r²SCAN, with Löwdin's projections of the states", "program": "our DFT code", "known_error": "In our tests on 61 crystals, our DFT code and VASP agreed within 0.05 eV on a centre and 1 point on a share nine times in ten, but another choice of orbitals often changes a share by 10 to 60% of itself, and typically moves a centre by 0.1 eV, or by 0.3 for an early metal's d and 0.7 for a metal's p."}, "notes": ["Our DFT code projects the states on free atoms' orbitals, made orthogonal by Löwdin's method, and our own script averages over energy, so counts and shares are approximate.", "A shell's centre is the mean energy of the middle 80% of its filled states, over all its element's atoms, and its marks are the means around their 10% and 90% points. Its count includes its share of the bonds, so a formally empty shell has one too.", "Energies are from the Fermi level, and states are counted down to −12 eV. A shell may have gaps between its marks, so its centre is a mean and needn't be a level. Weight in a distant band can pull a mark far out, and the centre too.", "Densities of states are of both spins, and are converged to about 5%, except beside narrow peaks and in dips. Those at the Fermi level are averaged over about 0.1 eV, so beside a steep edge they take in its tail.", "The rest of the states lies in shells that aren't named, such as most elements' outer s, or in no orbital, as between the atoms. Most metals' empty p shells aren't projected on, so their neighbours' counts and shares take in part of that weight.", "The remaining notes are on the crystal's structure and ground state.", "r²SCAN puts the magnetic metals Cr, Fe and Co too low in energy beside many of their compounds, so one that has been made can seem unstable, most of all where that element is among its competing phases.", "r²SCAN can give a metal moments that are too large, or that the real one lacks, and can choose the wrong order."], "structure": {"cell": {"a": 3.383, "b": 7.227, "c": 10.562}, "sites": [["Fe", "2a", 0, 0, 0], ["Co", "4h", 0, 0.2466, 0.5], ["Co", "8l", 0, 0.2513, 0.1676], ["Ni", "2d", 0.5, 0, 0.5], ["Ni", "4i", 0, 0, 0.3329], ["Ni", "4j", 0.5, 0, 0.1703]], "relaxed_in": "r²SCAN", "starting_structure": "a calculated one from the Alexandria database"}, "values": {"filled_shells": {"Fe 3d": {"electrons_per_atom": 6.7, "centre_eV": -3.2, "lower_mark_eV": -5.3, "upper_mark_eV": -1.1}, "Co 3d": {"electrons_per_atom": 7.7, "centre_eV": -2.96, "lower_mark_eV": -5.0, "upper_mark_eV": -1.0}, "Ni 3d": {"electrons_per_atom": 8.8, "centre_eV": -2.42, "lower_mark_eV": -4.5, "upper_mark_eV": -0.9}}, "states_at_the_fermi_level_per_eV_per_atom": 0.85, "mean_states_per_eV_per_atom_in_ranges_from_the_fermi_level": {"−1.5 to 0 eV": 1.22, "−0.3 to 0 eV": 0.82, "0 to 0.3 eV": 0.9, "0 to 1.5 eV": 0.99}, "shares_at_the_fermi_level_percent": {"Co 3d": 54, "Ni 3d": 30, "Fe 3d": 5, "the rest": 11}, "states_at_the_fermi_level_per_eV_per_atom_of_its_element": {"Fe 3d": 0.54, "Co 3d": 0.91, "Ni 3d": 0.61}}, "ground_state": {"method": "r²SCAN", "program": "our DFT code", "energy_above_hull_meV_per_atom": 46, "magnetic_order": "ferromagnetic"}, "notes_on_the_results": {"notes": ["Within 1.5 eV of the Fermi level the density of states, per eV and atom and averaged over about 0.1 eV, is highest (3.00) at the lower end of that range. Within 1.5 eV of the Fermi level it is lowest (0.66) at the upper end of that range."]}, "run_times": {"this_property": ["Our DFT code, r²SCAN single point with density of states (12 atoms, 12×12×12 k-mesh, 21×21×21 k-mesh for the density of states, spin-polarised): 4.9 min on 16 vCPUs (AMD EPYC)."]}}